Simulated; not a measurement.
{"formula": "Sr3Au2In3", "space_group": "Cmcm", "property": "relaxed structure and formation energy", "method": {"name": "r²SCAN", "program": "our DFT code", "known_error": "On alloys and other crystals with few anions or none in our tests, it missed measured formation enthalpies by 0.05 eV per atom and volumes by 1.5% on average. Its competing phases and elements may have used any of our builds. Put on one zero, their energies agreed within 0.13 meV per atom in nine of ten, but about one magnetic run in fifty ended in another state."}, "notes": ["A learned potential took the relaxation's first steps, and DFT finished it. No distortion of lower symmetry was looked for, except any that an order of spins or orbitals brings, so the crystal may be unstable against one.", "The values with spin–orbit coupling rest on a further run, with no atom moved. All the others leave it out. In our tests on six compounds, our DFT code and VASP differed by 0.01 eV per atom on average in the coupling's effect on the formation energy.", "The hull is built from a list of measured and predicted phases of these elements, in the same method. Most of those were relaxed by a learned potential and then loosely by DFT, which in a few left the potential's cell as it was.", "In our tests the cohesive energies of 22 transition metals missed by 0.4 eV per atom on average, and a compound carries its elements' errors in proportion.", "The states at the Fermi level are averaged over about 0.1 eV.", "A label such as Sr1 counts that element's sites, in the structure's order.", "The formation energy is relative to fcc Sr (ferromagnetic in r²SCAN, unlike the real metal; the moments lower that metal by about 8 meV per Sr atom), fcc Au and tetragonal In.", "Our list of phases has no other structure of this formula, so none was compared."], "structure": {"cell": {"a": 4.868, "b": 11.341, "c": 16.677}, "sites": [["Sr", "4c", 0, 0.1366, 0.25], ["Sr", "8f", 0, 0.4215, 0.1086], ["Au", "8f", 0, 0.2894, 0.6058], ["In", "4c", 0, 0.8399, 0.25], ["In", "8f", 0, 0.133, 0.0367]], "relaxed_in": "r²SCAN", "before_relaxation": {"source": "a calculated one from the Alexandria database", "space_group": "Cmcm", "cell": {"a": 4.908, "b": 11.392, "c": 16.825}, "sites": [["Sr", "4c", 0, 0.1398, 0.25], ["Sr", "8f", 0, 0.4232, 0.1092], ["Au", "8f", 0, 0.2879, 0.6071], ["In", "4c", 0, 0.8447, 0.25], ["In", "8f", 0, 0.133, 0.0369]]}}, "values": {"formation_energy_eV_per_atom": -0.666, "energy_above_hull_meV_per_atom": 52, "cohesive_energy_eV_per_atom": 3.09, "band_gap_eV": 0.0, "states_at_fermi_level_per_eV_per_atom": 0.67, "unenhanced_sommerfeld_coefficient_mJ_per_K2_per_mol_of_atoms": 1.58, "density_g_per_cm3": 7.22, "volume_Å3_per_atom": 28.77, "magnetic_order": "none", "formation_energy_with_spin_orbit_eV_per_atom": -0.678, "band_gap_with_spin_orbit_eV": 0.0, "states_at_fermi_level_with_spin_orbit_per_eV_per_atom": 0.64, "dimensions_of_bonding": 3, "is_polar": false, "nearest_neighbours_Å": {"Au–In": 2.82, "Sr–Au": 3.28, "Sr–In": 3.35}, "neighbours": {"Sr1": "5 In (2 at 3.35, 1 at 3.36 and 2 at 3.56 Å), 4 Au at 3.52 Å and 6 Sr (2 at 4.00 and 4 at 4.18 Å)", "Sr2": "3 Au (1 at 3.28 and 2 at 3.41 Å), 7 In at 3.48 to 3.62 Å and 4 Sr (1 at 4.00, 1 at 4.04 and 2 at 4.18 Å) [1 more Au at 3.88 Å]", "Au": "4 In (1 at 2.82, 2 at 2.83 and 1 at 2.97 Å) and 5 Sr (1 at 3.28, 2 at 3.41 and 2 at 3.52 Å)", "In1": "2 Au at 2.82 Å (117° apart) and 7 Sr (2 at 3.35, 1 at 3.36 and 4 at 3.51 Å)", "In2": "3 Au (2 at 2.83 and 1 at 2.97 Å), 1 In at 3.26 Å and 6 Sr at 3.48 to 3.62 Å"}, "lowest_mixture_of_other_formulas": [{"formula": "SrIn2", "space_group": "P6_3/mmc", "share_of_atoms": 0.375, "formation_energy_eV_per_atom": -0.621, "structure_is_from": "the Materials Project"}, {"formula": "SrAuIn", "space_group": "Pnma", "share_of_atoms": 0.375, "formation_energy_eV_per_atom": -0.745, "structure_is_from": "the Materials Project"}, {"formula": "SrAu", "space_group": "P2_1/m", "share_of_atoms": 0.25, "formation_energy_eV_per_atom": -0.822, "structure_is_from": "the Materials Project"}], "energy_above_that_mixture_meV_per_atom": 52}, "notes_on_the_results": {"notes": ["No moments survive from a start with parallel spins."]}, "run_times": {"relaxation_and_ground_state": ["The learned potential PET-MAD, first guess at the structure, which DFT may not use (16 atoms): 10 s on 4 vCPUs (AMD EPYC).", "Our DFT code, r²SCAN single point, 2 runs (16 atoms): 27 s (96 k-points, light settings) and 33 s (24 k-points, spin-polarised) on 4 vCPUs (Intel Xeon).", "Our DFT code, r²SCAN single point, 2 runs (16 atoms): 11 s (240 k-points) and 16 s (96 k-points, spin-polarised, light settings) on 16 vCPUs.", "Our DFT code, r²SCAN relaxation, 2 runs (16 atoms): 15 s (96 k-points, 5 steps) and 30 s (240 k-points, 6 steps) on 16 vCPUs (AMD EPYC).", "Our DFT code, r²SCAN single point with band energies (16 atoms, 120 k-points, bands at 112 k-points): 25 s on 16 vCPUs (AMD EPYC).", "Our DFT code, r²SCAN single point with density of states (16 atoms, 54 k-points, 432-point k-mesh for the density of states): 14 s on 16 vCPUs (AMD EPYC).", "Our DFT code, r²SCAN+SOC single point with density of states (16 atoms, 54 k-points, 432-point k-mesh for the density of states): 58 s on 16 vCPUs (AMD EPYC).", "Together these used 50 vCPU-minutes."]}}